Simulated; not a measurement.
{"formula": "Er2Ru2O7", "space_group": "Fd-3m", "property": "Bader charges", "method": {"name": "r²SCAN, with Bader's analysis of the density", "program": "our DFT code", "known_error": "In our tests on ten compounds of lanthanides with 4f in the core, our DFT code's charge on the lanthanide was 0.03 to 0.08 e higher than VASP's, and no other element's differed by more."}, "notes": ["Sites are numbered by element in the order of the structure's list, and are given only where an element's atoms differ by 0.05 e or more.", "A Bader charge is not an oxidation state: in a salt it's usually smaller, and in an alloy it also counts how the atoms share the space.", "Our own script averages the atoms' charges, and gives any maximum of the density on a bond between two like atoms of a non-metal or metalloid to those atoms.", "The remaining notes are on the crystal's structure and ground state.", "Er is calculated as trivalent, with its 4f electrons held in the core, so their moment and levels are left out. Its PAW file is pslibrary's, regenerated with an added f projector that was set by agreement with VASP.", "r²SCAN can choose the wrong magnetic order, or give one to a crystal that really has none."], "caution": "The crystal's structure or ground state is in some doubt; see the notes after the results.", "values": {"mean_charges_e": {"Er": 2.23, "Ru": 1.9, "O": -1.18}, "charges_of_unlike_sites_e": {"O1": -1.43, "O2": -1.14}, "mean_basin_volumes_Å3": {"Er": 12.2, "Ru": 11.1, "O": 11.6}}, "structure": {"origin_choice": 2, "cell": {"a": 10.08}, "sites": [["Er", "16c", 0, 0, 0], ["Ru", "16d", 0.5, 0.5, 0.5], ["O", "8a", 0.125, 0.125, 0.125], ["O", "48f", 0.4118, 0.125, 0.125]], "relaxed_in": "r²SCAN", "starting_structure": "a measured one from the Crystallography Open Database"}, "ground_state": {"method": "r²SCAN", "program": "our DFT code", "energy_above_hull_meV_per_atom": 0, "magnetic_order_without_4f_moments": "antiferromagnetic", "kind_of_order_is_decided_in_this_method": false}, "notes_on_the_results": {"notes": ["The remaining notes are on the crystal's structure and ground state.", "The magnetic order is undecided, since the states that were compared may fill their orbitals differently.", "In its magnetic order, a distortion shifts atoms by up to 0.02 Å, which is averaged out in the structure that is given.", "Without a U, the gap in r²SCAN of a compound with moments on an open d shell can be several times too narrow.", "The ground state leaves out spin–orbit coupling, which is strong on Ru, and can change or remove the moments, and with them the order and any gap."]}, "run_times": {"this_property": ["Our DFT code, r²SCAN single point with Bader charges (44 atoms, 72 k-points, spin-polarised): 2.0 min on 16 vCPUs (AMD EPYC)."]}}